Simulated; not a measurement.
{"formula": "SrAg6Au6", "space_group": "Immm", "property": "orbital make-up of the electronic states", "method": {"name": "r²SCAN, with Löwdin's projections of the states", "program": "our DFT code", "known_error": "In our tests on 61 crystals, our DFT code and VASP agreed within 0.05 eV on a centre and 1 point on a share nine times in ten, but another choice of orbitals often changes a share by 10 to 60% of itself, and typically moves a centre by 0.1 eV, or by 0.3 for an early metal's d and 0.7 for a metal's p."}, "notes": ["Our DFT code projects the states on free atoms' orbitals, made orthogonal by Löwdin's method, and our own script averages over energy, so counts and shares are approximate.", "A shell's centre is the mean energy of the middle 80% of its filled states, over all its element's atoms, and its marks are the means around their 10% and 90% points. Its count includes its share of the bonds, so a formally empty shell has one too.", "Energies are from the Fermi level, and states are counted down to −12 eV. A shell may have gaps between its marks, so its centre is a mean and needn't be a level. Weight in a distant band can pull a mark far out, and the centre too.", "Densities of states are of both spins, and are converged to about 5%, except beside narrow peaks and in dips. Those at the Fermi level are averaged over about 0.1 eV, so beside a steep edge they take in its tail.", "The empty d shell of Sr is projected on for the shares, and not for the counts.", "The d shell of Sr is wide enough to take in part of the neighbours' states, so its weight at the Fermi level can be too high.", "These states are calculated without spin–orbit coupling, which would split Au 5d."], "caution": "Some of these results are doubtful; see the notes after them.", "structure": {"cell": {"a": 5.512, "b": 9.554, "c": 9.58}, "sites": [["Sr", "2a", 0, 0, 0], ["Ag", "4g", 0, 0.3549, 0], ["Ag", "4h", 0, 0.2782, 0.5], ["Ag", "4i", 0, 0, 0.3553], ["Au", "4j", 0.5, 0, 0.2163], ["Au", "8k", 0.25, 0.25, 0.25]], "relaxed_in": "r²SCAN", "starting_structure": "a calculated one from the Alexandria database"}, "values": {"filled_shells": {"Ag 4d": {"electrons_per_atom": 9.9, "centre_eV": -4.65, "lower_mark_eV": -6.0, "upper_mark_eV": -3.3}, "Au 5d": {"electrons_per_atom": 9.8, "centre_eV": -4.55, "lower_mark_eV": -6.4, "upper_mark_eV": -2.8}}, "states_at_the_fermi_level_per_eV_per_atom": 0.27, "mean_states_per_eV_per_atom_in_ranges_from_the_fermi_level": {"−1.5 to 0 eV": 0.25, "−0.3 to 0 eV": 0.26, "0 to 0.3 eV": 0.27, "0 to 1.5 eV": 0.32}, "shares_at_the_fermi_level_percent": {"Au 5d": 12, "Sr 4d": 11, "Ag 4d": 6, "the rest": 71}, "states_at_the_fermi_level_per_eV_per_atom_of_its_element": {"Sr 4d": 0.38, "Ag 4d": 0.036, "Au 5d": 0.071}}, "ground_state": {"method": "r²SCAN", "program": "our DFT code", "energy_above_hull_meV_per_atom": 31, "magnetic_order": "none"}, "notes_on_the_results": {"notes": ["Within 1.5 eV of the Fermi level the density of states, per eV and atom and averaged over about 0.1 eV, is highest (0.42) at +1.45 eV. Within 1.5 eV of the Fermi level it is lowest (0.20) at −1.35 eV.", "The rest of the states lies in shells that aren't named, such as most elements' outer s, or in no orbital, as between the atoms. At the Fermi level it is so large that the named shells are a poor description. Most metals' empty p shells aren't projected on, so their neighbours' counts and shares take in part of that weight."]}, "run_times": {"this_property": ["Our DFT code, r²SCAN single point with density of states, 2 runs (13 atoms, 8×8×8 k-mesh, 14×14×14 k-mesh for the density of states): 71 to 78 s each on 16 vCPUs (AMD EPYC).", "Of these, the runs added for the analysis of the shells (methods run: r²SCAN) used 19 vCPU-minutes.", "Of these, the runs added for the analysis of the Fermi level (methods run: r²SCAN) used 21 vCPU-minutes.", "A calculation may also rest on runs that weren't added for it."]}}